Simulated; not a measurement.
{"formula": "CaZnHf2N4", "space_group": "Cmcm", "property": "band gap", "method": {"name": "HSE06, without phonons or spin–orbit coupling, but for the values that name the coupling", "program": "dft", "known_error": "In our tests on 150 semiconductors to which it gave 1 to 4 eV, HSE06 missed the measured gap by 0.3 eV on average, and was up to about 1 eV too narrow in ionic ones."}, "notes": ["HSE06's band edges were sought on its k-mesh, at points where the ground state's bands lie at or near their edges, and where its own levels pointed to a narrower gap. So a place that symmetry doesn't fix is usually taken from those bands, and is only rough.", "The change that spin–orbit coupling makes to the gap is from HSE06 made self-consistent with it.", "Coordinates of k are in the reciprocal axes of the conventional cell."], "structure": {"cell": {"a": 3.261, "b": 10.864, "c": 11.288}, "sites": [["Ca", "4c", 0, 0.1016, 0.25], ["Zn", "4c", 0, 0.8375, 0.25], ["Hf", "8f", 0, 0.3669, 0.0507], ["N", "4a", 0, 0, 0], ["N", "4c", 0, 0.4402, 0.25], ["N", "8f", 0, 0.2608, 0.6049]], "relaxed_in": "r²SCAN", "starting_structure": "a calculated one from the Alexandria database"}, "values": {"band_gap_eV": 1.59, "gap_type": "indirect", "valence_top_at": "Γ", "conduction_bottom_at": "zone-boundary point k = (0, 1, 0)", "least_direct_gap_eV": 1.9, "least_direct_gap_at": "near k = (0, 1, 0.17)", "band_gap_with_spin_orbit_eV": 1.57, "least_direct_gap_with_spin_orbit_eV": 1.91}, "ground_state": {"method": "r²SCAN", "program": "dft", "energy_above_hull_meV_per_atom": 57, "band_gap_eV": 0.99, "band_gap_with_spin_orbit_eV": 0.99, "magnetic_order": "none"}, "run_times": {"this_property": ["HSE06 single point with band energies, 2 runs (16 atoms, bands at 1 k-point): 15 s (24 k-points) and 34 s (96 k-points) on 16 vCPUs (AMD EPYC).", "HSE06+SOC single point with band energies (16 atoms, 24 k-points, bands at 1 k-point): 77 s on 32 vCPUs (AMD EPYC).", "Together these used 54 vCPU-minutes."]}}